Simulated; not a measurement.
{"formula": "Tl2Ta2O7", "space_group": "Fd-3m", "property": "band gap", "method": {"name": "HSE06, without phonons or spin–orbit coupling, but for the values that name the coupling", "program": "dft", "known_error": "In our tests HSE06 closed several narrow gaps, of up to 0.3 eV, and an optical one of 0.75 eV. A zero can also be false where the real crystal has a lower symmetry."}, "notes": ["The calculation keeps the crystal's symmetry, so it could miss a gap that needs orbitals or charges to order, or atoms to pair."], "caution": "The crystal's structure or ground state is in some doubt; see the notes after the results.", "structure": {"origin_choice": 2, "cell": {"a": 10.624}, "sites": [["Tl", "16c", 0, 0, 0], ["Ta", "16d", 0.5, 0.5, 0.5], ["O", "8a", 0.125, 0.125, 0.125], ["O", "48f", 0.4384, 0.125, 0.125]], "relaxed_in": "r²SCAN", "starting_structure": "a calculated one from the Alexandria database"}, "values": {"band_gap_eV": 0.0, "band_gap_with_spin_orbit_eV": 0.0}, "ground_state": {"method": "r²SCAN", "program": "dft", "energy_above_hull_meV_per_atom": 48, "band_gap_eV": 0.0, "band_gap_with_spin_orbit_eV": 0.0, "magnetic_order": "none"}, "notes_on_the_results": {"notes": ["The bands touch, cross or nearly do, so any gap is under 0.05 eV.", "The band edges aren't followed once the gap has closed, so how far the bands overlap or have crossed is unknown.", "When HSE06 is made self-consistent with spin–orbit coupling, any gap is still under 0.05 eV.", "The remaining notes are on the crystal's structure and ground state.", "The ground state's bands, in r²SCAN, touch or overlap only slightly, and that functional can close a real gap.", "Spin–orbit coupling takes the ground state's density of states at the Fermi level from 0.04 to 0.01 per eV per atom."]}, "run_times": {"this_property": ["HSE06 single point, 2 runs (22 atoms, 4×4×4 k-mesh): 19 to 22 s each on 16 vCPUs (Intel Xeon).", "HSE06+SOC single point (22 atoms, 4×4×4 k-mesh): 99 s on 32 vCPUs (Intel Xeon).", "Together these used 64 vCPU-minutes."]}}